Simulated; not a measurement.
{"formula": "CaAuInAl", "space_group": "C2/m", "property": "relaxed structure and formation energy", "method": {"name": "r²SCAN", "program": "our DFT code", "known_error": "On alloys and other crystals with few anions or none in our tests, it missed measured formation enthalpies by 0.05 eV per atom and volumes by 1.5% on average. Its competing phases and elements may have used any of our builds. Put on one zero, their energies agreed within 0.13 meV per atom in nine of ten, but about one magnetic run in fifty ended in another state."}, "notes": ["A learned potential took the relaxation's first steps, and DFT finished it. No distortion of lower symmetry was looked for, except any that an order of spins or orbitals brings, so the crystal may be unstable against one.", "The values with spin–orbit coupling rest on a further run, with no atom moved. All the others leave it out. In our tests on six compounds, our DFT code and VASP differed by 0.01 eV per atom on average in the coupling's effect on the formation energy.", "The hull is built from a list of measured and predicted phases of these elements, in the same method. Most of those were relaxed by a learned potential and then loosely by DFT, which in a few left the potential's cell as it was.", "In our tests the cohesive energies of 22 transition metals missed by 0.4 eV per atom on average, and a compound carries its elements' errors in proportion.", "The states at the Fermi level are averaged over about 0.1 eV.", "The formation energy is relative to fcc Ca, fcc Au, tetragonal In and fcc Al.", "Our list of phases has no other structure of this formula, so none was compared."], "structure": {"cell": {"a": 10.571, "b": 4.483, "c": 7.342, "beta": 91.34}, "sites": [["Ca", "4i", 0.075, 0, 0.264], ["Au", "4i", 0.2105, 0, 0.7194], ["In", "4i", 0.3609, 0, 0.0513], ["Al", "4i", 0.3651, 0, 0.4439]], "relaxed_in": "r²SCAN", "before_relaxation": {"source": "a calculated one from the Open Quantum Materials Database", "space_group": "C2/m", "cell": {"a": 10.641, "b": 4.51, "c": 7.405, "beta": 91.67}, "sites": [["Ca", "4i", 0.0751, 0, 0.2654], ["Au", "4i", 0.2108, 0, 0.7147], ["In", "4i", 0.3606, 0, 0.0508], ["Al", "4i", 0.3683, 0, 0.4444]]}}, "values": {"formation_energy_eV_per_atom": -0.63, "energy_above_hull_meV_per_atom": 31, "cohesive_energy_eV_per_atom": 3.5, "band_gap_eV": 0.0, "states_at_fermi_level_per_eV_per_atom": 0.3, "unenhanced_sommerfeld_coefficient_mJ_per_K2_per_mol_of_atoms": 0.71, "density_g_per_cm3": 7.23, "volume_Å3_per_atom": 21.74, "magnetic_order": "none", "formation_energy_with_spin_orbit_eV_per_atom": -0.65, "band_gap_with_spin_orbit_eV": 0.0, "states_at_fermi_level_with_spin_orbit_per_eV_per_atom": 0.3, "dimensions_of_bonding": 3, "is_polar": false, "nearest_neighbours_Å": {"Au–Al": 2.63, "Au–In": 2.88, "Ca–Au": 3.02}, "neighbours": {"Ca": "3 Au (1 at 3.02 and 2 at 3.19 Å), 5 Al (2 at 3.16, 1 at 3.31 and 2 at 3.44 Å) and 5 In (2 at 3.30, 1 at 3.43 and 2 at 3.52 Å)", "Au": "3 Al (1 at 2.63 and 2 at 2.66 Å), 3 In (1 at 2.88 and 2 at 2.91 Å) and 3 Ca (1 at 3.02 and 2 at 3.19 Å)", "In": "3 Au (1 at 2.88 and 2 at 2.91 Å), 1 Al at 2.88 Å, 3 In (1 at 3.05 and 2 at 3.32 Å) and 5 Ca (2 at 3.30, 1 at 3.43 and 2 at 3.52 Å)", "Al": "3 Au (1 at 2.63 and 2 at 2.66 Å), 1 In at 2.88 Å, 1 Al at 2.95 Å and 5 Ca (2 at 3.16, 1 at 3.31 and 2 at 3.44 Å) [2 more Al at 3.42 Å]"}, "shortest_distances_of_other_pairs_Å": {"Ca–Ca": 3.84}, "lowest_mixture_of_other_formulas": [{"formula": "Ca4Au9Al13", "space_group": "P-6m2", "share_of_atoms": 0.382, "formation_energy_eV_per_atom": -0.639, "structure_is_by_analogy": true}, {"formula": "CaIn2", "space_group": "P6_3/mmc", "share_of_atoms": 0.265, "formation_energy_eV_per_atom": -0.594, "structure_is_from": "the Materials Project"}, {"formula": "CaAuIn", "space_group": "Pnma", "share_of_atoms": 0.221, "formation_energy_eV_per_atom": -0.765, "structure_is_from": "the Materials Project"}, {"formula": "Ca2Au3Al4", "space_group": "Pnma", "share_of_atoms": 0.132, "formation_energy_eV_per_atom": -0.687, "structure_is_by_analogy": true}], "energy_above_that_mixture_meV_per_atom": 31}, "notes_on_the_results": {"notes": ["No moments survive from a start with parallel spins."]}, "run_times": {"relaxation_and_ground_state": ["The learned potential PET-MAD, first guess at the structure, which DFT may not use (8 atoms): 12 s on 4 vCPUs (AMD EPYC).", "Our DFT code, r²SCAN single point, 3 runs (8 atoms): from 7 s (200 k-points, light settings) to 21 s (200 k-points, spin-polarised, light settings) on 4 vCPUs, summing to 40 s.", "Our DFT code, r²SCAN single point (8 atoms, 540 k-points): 11 s on 16 vCPUs (AMD EPYC).", "Our DFT code, r²SCAN relaxation, 2 runs (8 atoms, 5 steps): 12 s (240 k-points) and 20 s (540 k-points) on 16 vCPUs (AMD EPYC).", "Our DFT code, r²SCAN single point with band energies (8 atoms, 288 k-points, bands at 377 k-points): 12 s on 16 vCPUs (AMD EPYC).", "Our DFT code, r²SCAN single point with density of states (8 atoms, 108 k-points, 864-point k-mesh for the density of states): 11 s on 16 vCPUs (AMD EPYC).", "Our DFT code, r²SCAN+SOC single point with density of states (8 atoms, 108 k-points, 864-point k-mesh for the density of states): 33 s on 16 vCPUs (AMD EPYC).", "Together these used 30 vCPU-minutes."]}}